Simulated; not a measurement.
{"formula": "La2Pd6P3", "space_group": "P-62m", "property": "plasma frequency and Fermi velocity", "method": {"name": "r²SCAN", "program": "The DFT code and BoltzTraP2 26.3.1", "known_error": "In our tests on 28 metals, its plasma frequencies missed the measured ones by 13% in the median and were mostly too high, most of all in the magnets Fe and FeSn, at 1.7 and 2.6 times the measured."}, "notes": ["BoltzTraP2 interpolated the bands from 108 irreducible k-points. The sums over the Fermi surface are at 300 K, without spin–orbit coupling. The plasma frequency is Drude's, unscreened. All electrons are taken to have one mean free path λ, which isn't calculated. Correlations that make electrons heavier are left out."], "structure": {"cell": {"a": 7.368, "c": 4.246}, "sites": [["La", "2c", "1/3", "2/3", 0], ["Pd", "3f", 0.2115, 0, 0], ["Pd", "3g", 0.6897, 0, 0.5], ["P", "3g", 0.3594, 0, 0.5]], "relaxed_in": "r²SCAN", "starting_structure": "a calculated one from the Alexandria database"}, "values": {"plasma_frequency_eV": 2.8, "rms_fermi_velocity_1e5_m_per_s": 3.79, "resistivity_times_mean_free_path_1e-16_ohm_m2": 25.4, "lowest_plasma_frequency_eV": 2.65, "highest_plasma_frequency_eV": 3.09, "resistivity_times_mean_free_path_along_best_axis_1e-16_ohm_m2": 20.4, "resistivity_times_mean_free_path_along_worst_axis_1e-16_ohm_m2": 28.9}, "ground_state": {"method": "r²SCAN", "program": "dft", "energy_above_hull_meV_per_atom": 25, "magnetic_order": "none"}, "notes_on_the_results": {"notes": ["The plasma frequency is 2.65 eV in the ab plane and 3.09 along c, with a root mean square of 2.80. On their own k-mesh, these sums have 0.38 states per eV and atom at the Fermi level.", "The resistivity times λ is 28.9 × 10⁻¹⁶ Ω m² in the ab plane and 20.4 along c, with a harmonic mean of 25.4."]}, "run_times": {"this_property": ["r²SCAN single point with band energies (11 atoms, 243 k-points, bands at 48 k-points): 27 s on 4 vCPUs (AMD EPYC).", "r²SCAN single point with band energies, 2 runs (11 atoms, 243 k-points): 16 s (bands at 108 k-points) and 34 s (bands at 320 k-points) on 16 vCPUs (AMD EPYC).", "BoltzTraP2, band interpolation and Boltzmann transport, 2 runs (11 atoms): 4 s (5 bands, 48 irreducible k-points) and 5 s (6 bands, 108 irreducible k-points) on 4 vCPUs (AMD EPYC).", "Together these used 16 vCPU-minutes."]}}